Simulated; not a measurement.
{"material": "amorphous Sn₆₈Al₁₉Zn₇Ga₆ oxide", "family": "amorphous oxide semiconductors", "design": {"base": "Sn", "second": "Ga", "second_percent": 6, "third": "Zn", "third_percent": 7, "fourth": "Al", "fourth_percent": 19}, "nominal_atomic_percent": {"Al": 6.77, "Ga": 2.14, "O": 64.35, "Sn": 24.24, "Zn": 2.5}, "method": "One cell of this glass, which learned potentials quenched from the melt and DFT then relaxed. One cell's values scatter about the glass's. Springs kept the hot anions from pairing. So fast a quench leaves more disorder than a real glass has, and the composition may really crystallise or unmix. VASP then calculated the cells in r²SCAN+rVV10 at one k-point, without spin. A cell counts as relaxed if no force is over 0.15 eV/Å. A learned potential proposes how the ions follow a strain or a field, and directions in which it slides are pinned. That can leave one cell's modulus a fifth too high. The moduli are Voigt's averages, an upper bound. Neighbours are counted within 1.32 times the cation's usual distance to its three nearest anions, and their means are over the cations. The mean bond length averages each kind of bond's median. The formation energy is from the elements' crystals and molecules, whose runs had their own cutoff and k-meshes, with no correction. The electrons' responses are plain r²SCAN's. ε∞ is from our DFT code, by perturbation theory on a 3×3×3 mesh, with the cells as VASP had relaxed them. The ions' part of κ is VASP's, with Born charges from a finite field at one k-point. The spectrum is VASP's, of independent electrons on a 3×3×3 mesh, with the empty bands raised by HSE06's shift. Tauc's line is fitted where α is 30,000 to 200,000 per cm, and no gap is given where it ends well below the cells' lowest transitions. The index is at 633 nm, from our DFT code's ε∞, with that spectrum's dispersion.", "check_against_measurements": {"summary": "Against measurements on dense films and bulk glasses of oxides and oxynitrides, this method's mean error, and its root-mean-square error in a change, were: density 1% low and 5% (45 cases); Young's modulus 18% low and 21% (29 cases); index 1% high and 3% (34 cases); dielectric constant κ 3% low and 37% (76 cases); Tauc gap 13% low and 23% (31 cases, and 1 with no value). Over amorphous materials of all sorts, they were 1% high and 2% for 50 bond lengths, and 1% high and 13% for 53 coordination numbers. No formation energy or thermal conductivity was compared. Those cases had ε∞ from VASP's finite field at one k-point, so the index and κ with our DFT code's ε∞ haven't been compared with measurements.", "properties": {"density": {"bar": "met", "least_change_taken_as_resolved": "12%"}, "Young's modulus": {"bar": "missed, with an error in a change of 21% (23% among films), against a bar of 11% and 64% for predicting no change", "least_change_taken_as_resolved": "26%"}, "refractive index": {"bar": "missed, with an error in a change of 4.1% among films, against a bar of 3.5% and 19% for predicting no change", "least_change_taken_as_resolved": "7%"}, "dielectric constant κ": {"bar": "missed, with an error in a change of 37% (45% among films), against a bar of 15% and 90% for predicting no change", "least_change_taken_as_resolved": "57%"}, "mean bond length": {"bar": "missed, with an error in a change of 2.7% among films, against a bar of 2% and 22% for predicting no change", "least_change_taken_as_resolved": "4%"}, "mean coordination number": {"bar": "missed, with an error in a change of 13% (15% among films), against a bar of 10% and 69% for predicting no change", "least_change_taken_as_resolved": "17%"}}}, "atoms_in_the_cell": {"Al": 8, "Ga": 2, "O": 65, "Sn": 24, "Zn": 2}, "density_g_per_cm3": 5.923, "youngs_modulus_gpa": 145.806, "mean_coordination": 5.583, "mean_bond_length_angstrom": 2.016, "formation_energy_ev_per_atom": -2.053, "static_dielectric_constant": 12.072, "refractive_index": 2.031, "bulk_modulus_gpa": 131.782, "shear_modulus_gpa": 55.415, "electronic_dielectric_constant": 3.965, "hse06_gap_between_levels_at_gamma_ev": 2.659, "failures": [], "structure_from_the_learned_potential": {"cubic_cell_side_angstrom": 10.719, "positions_angstrom": {"Al": [[0.653, 2.538, 9.119], [0.81, 6.646, 1.909], [2.538, 0.435, 9.625], [5.215, 9.423, 5.475], [0.801, 5.795, 4.83], [9.146, 7.785, 10.542], [1.569, 9.886, 2.1], [3.128, 7.909, 3.394]], "Ga": [[5.693, 1.001, 10.173], [6.293, 9.023, 0.991]], "O": [[7.886, 5.461, 4.372], [1.634, 0.679, 3.241], [2.374, 6.573, 4.499], [1.493, 8.1, 2.539], [5.522, 0.108, 4.333], [5.029, 5.152, 4.789], [7.66, 3.879, 9.574], [6.685, 8.56, 8.996], [6.934, 8.703, 5.685], [7.018, 0.723, 8.914], [6.15, 3.302, 7.329], [0.082, 5.609, 3.197], [8.341, 6.448, 9.704], [6.999, 5.892, 1.742], [5.358, 2.768, 10.198], [2.001, 5.756, 1.029], [4.889, 7.167, 7.567], [5.612, 5.571, 9.859], [5.315, 9.897, 7.209], [8.662, 0.513, 7.109], [7.341, 5.823, 6.798], [10.438, 9.941, 1.772], [4.158, 6.94, 2.337], [6.664, 8.748, 2.789], [0.534, 2.667, 1.767], [2.513, 9.61, 8.443], [3.619, 4.661, 7.146], [0.757, 1.48, 5.762], [10.185, 8.786, 9.522], [8.984, 7.592, 3.566], [9.77, 2.462, 3.787], [0.712, 0.719, 8.823], [9.716, 3.044, 8.471], [0.516, 4.002, 10.246], [4.724, 4.512, 1.522], [2.514, 3.774, 2.747], [6.172, 2.922, 4.078], [4.262, 10.697, 9.767], [3.265, 4.556, 9.963], [9.07, 4.307, 1.131], [3.324, 9.601, 2.727], [0.103, 6.194, 8.854], [4.394, 1.8, 2.485], [2.175, 2.115, 10.212], [6.092, 0.136, 1.032], [10.298, 6.564, 5.873], [3.293, 2.428, 4.79], [4.5, 7.925, 4.747], [1.347, 3.756, 7.97], [1.763, 10.303, 0.349], [9.268, 10.053, 4.617], [1.983, 6.775, 7.072], [4.988, 8.146, 0.064], [8.773, 8.116, 7.327], [1.216, 4.09, 5.168], [3.016, 7.176, 9.584], [8.22, 0.689, 2.679], [9.473, 1.402, 10.694], [2.92, 1.467, 7.575], [8.338, 2.791, 6.046], [0.452, 9.35, 6.477], [8.174, 8.92, 0.732], [3.273, 10.094, 5.497], [7.192, 2.69, 1.624], [9.995, 6.85, 1.052]], "Sn": [[9.451, 1.143, 5.348], [8.37, 7.217, 5.512], [6.481, 4.199, 0.514], [7.877, 2.34, 8.054], [2.431, 3.073, 6.501], [7.365, 9.743, 7.501], [6.839, 4.129, 5.577], [4.341, 8.815, 8.854], [8.71, 9.435, 2.783], [9.238, 2.305, 1.736], [6.311, 1.213, 2.761], [3.549, 0.51, 3.869], [6.688, 6.615, 8.51], [2.054, 5.556, 8.689], [0.085, 7.78, 7.548], [1.853, 10.639, 6.825], [9.487, 4.734, 9.737], [1.092, 2.6, 3.712], [3.961, 6.316, 0.446], [4.408, 3.71, 3.389], [3.792, 6.411, 5.99], [8.844, 5.798, 2.53], [10.553, 10.497, 10.475], [2.08, 3.667, 0.766]], "Zn": [[5.915, 6.957, 3.09], [4.784, 3.843, 8.689]]}}, "structure_relaxed_by_dft": {"cubic_cell_side_angstrom": 10.705, "positions_angstrom": {"Al": [[0.647, 2.534, 9.106], [0.805, 6.632, 1.905], [2.535, 0.434, 9.609], [5.202, 9.414, 5.471], [0.792, 5.78, 4.821], [9.129, 7.776, 10.52], [1.568, 9.872, 2.098], [3.121, 7.896, 3.39]], "Ga": [[5.687, 0.998, 10.169], [6.284, 8.997, 0.994]], "O": [[7.863, 5.459, 4.357], [1.633, 0.682, 3.24], [2.365, 6.558, 4.491], [1.485, 8.088, 2.536], [5.524, 0.106, 4.326], [5.024, 5.152, 4.782], [7.651, 3.875, 9.567], [6.689, 8.55, 8.989], [6.916, 8.683, 5.682], [7.021, 0.719, 8.912], [6.143, 3.293, 7.314], [0.077, 5.589, 3.188], [8.328, 6.439, 9.685], [6.992, 5.887, 1.719], [5.338, 2.766, 10.185], [2.001, 5.741, 1.037], [4.879, 7.155, 7.559], [5.594, 5.562, 9.847], [5.304, 9.886, 7.206], [8.659, 0.511, 7.105], [7.338, 5.817, 6.79], [10.426, 9.942, 1.773], [4.158, 6.937, 2.334], [6.663, 8.725, 2.796], [0.534, 2.649, 1.758], [2.501, 9.59, 8.426], [3.62, 4.651, 7.127], [0.755, 1.478, 5.756], [10.173, 8.774, 9.501], [8.986, 7.582, 3.561], [9.749, 2.465, 3.781], [0.712, 0.717, 8.8], [9.705, 3.052, 8.459], [0.523, 4.008, 10.231], [4.715, 4.509, 1.528], [2.507, 3.763, 2.75], [6.179, 2.923, 4.067], [4.253, 10.674, 9.757], [3.255, 4.546, 9.952], [9.073, 4.301, 1.132], [3.319, 9.589, 2.726], [0.091, 6.182, 8.836], [4.39, 1.803, 2.476], [2.165, 2.107, 10.2], [6.078, 0.13, 1.044], [10.281, 6.555, 5.86], [3.318, 2.426, 4.796], [4.481, 7.918, 4.752], [1.346, 3.747, 7.953], [1.763, 10.283, 0.345], [9.24, 10.041, 4.62], [1.981, 6.767, 7.065], [4.98, 8.124, 0.057], [8.77, 8.12, 7.311], [1.218, 4.081, 5.159], [2.995, 7.167, 9.577], [8.218, 0.688, 2.664], [9.469, 1.411, 10.661], [2.929, 1.465, 7.572], [8.339, 2.799, 6.039], [0.459, 9.334, 6.445], [8.168, 8.915, 0.725], [3.274, 10.093, 5.494], [7.182, 2.685, 1.608], [9.982, 6.839, 1.041]], "Sn": [[9.438, 1.147, 5.341], [8.358, 7.217, 5.502], [6.461, 4.194, 0.509], [7.868, 2.343, 8.052], [2.435, 3.065, 6.492], [7.355, 9.732, 7.494], [6.836, 4.125, 5.572], [4.329, 8.8, 8.845], [8.7, 9.422, 2.779], [9.225, 2.3, 1.726], [6.311, 1.216, 2.763], [3.552, 0.516, 3.862], [6.672, 6.602, 8.502], [2.038, 5.547, 8.686], [0.087, 7.774, 7.532], [1.848, 10.631, 6.816], [9.474, 4.733, 9.741], [1.084, 2.599, 3.707], [3.952, 6.309, 0.448], [4.404, 3.709, 3.387], [3.782, 6.405, 5.985], [8.824, 5.79, 2.526], [10.539, 10.482, 10.461], [2.079, 3.656, 0.767]], "Zn": [[5.91, 6.932, 3.115], [4.764, 3.832, 8.67]]}}, "run_times": ["r²SCAN response to a field in our DFT code, 4 runs (98 to 101 atoms): 27 to 29 s each on one H100."]}